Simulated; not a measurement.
{"title": "SbH₃(g) → SbH₂* + H*, at the two atoms of one dimer (bare Ge and bare Ge) on otherwise Cl-covered Ge(001)-2×1", "sort": "dissociative adsorption", "process": "epitaxy on Ge from the vapour, or its doping, pretreatment or contamination", "equation": "SbH₃(g) → SbH₂* + H*", "surface": "Cl-covered Ge(001)-2×1: rows of dimers, eight to a cell. Each dangling bond bears Cl, except at the reacting site. The site is the two atoms of one dimer (Ge and Ge), which are bare. What it costs to uncover a site isn't counted. In the equation, * marks a group on the surface.", "molecules": ["stibine"], "series": [{"series": "dissociative adsorption, as the cover of the other sites changes (reaction: SbH₃(g) → SbH₂* + H*; crystal: Ge; face: (001)-2×1; at the two atoms of one dimer (bare Ge and bare Ge))", "what_changes": "the cover of the other sites", "here": "Cl"}, {"series": "dissociative adsorption, as the crystal changes (reaction: SbH₃(g) → SbH₂* + H*; face: (001)-2×1; cover of the other sites: Cl; site: the two atoms of one dimer)", "what_changes": "the crystal", "here": "Ge, at the two atoms of one dimer (bare Ge and bare Ge)"}, {"series": "dissociative adsorption, as the reaction changes (crystal: Ge; face: (001)-2×1; cover of the other sites: Cl; at the two atoms of one dimer (bare Ge and bare Ge))", "what_changes": "the reaction", "here": "SbH₃(g) → SbH₂* + H*"}], "method": {"slab": "The slab has 7 atomic layers, and was built at the bulk's r²SCAN+rVV10 lattice constants. Its lowest two layers are held, as is the underside's ending of H. The top's reconstruction and cover were chosen, and weren't tested against others. For this record DFT relaxed all but the 64 held atoms of the slab's 158 (Ge₁₁₂H₃₂Cl₁₄), in a periodic cell of 16.00 by 16.00 Å at 90° (2.56 nm²) that is 25 Å high.", "dft": "Plane-wave PAW DFT in our DFT code, with a cutoff of 510 eV (around which the plane waves fade out), the single k-point (0.25, 0.25), Gaussian smearing of 0.02 eV and a dipole correction. Each gas is one molecule in a box, at the same cutoff. Structures were converged on r²SCAN+rVV10's own forces, to 0.03 eV/Å unless a doubt says otherwise, by our optimiser, in which a learned potential only chooses the next point. Each energy is then a single point with a search for lower electronic states, magnetic ones included. The values in HSE06-D3(BJ), rev-vdW-DF2 and RPBE are such single points on r²SCAN+rVV10's structures, and not those methods' own minima or saddles. RPBE has no dispersion term, so can put a state that dispersion binds, as it does a large adsorbed molecule, far too high.", "search": "Paths were searched with the potential PET-MAD (PET-MAD-S 1.6, learned from r²SCAN without spin), with D3(BJ) added. From 2 choices of reacting atoms it relaxed 107 poses with the bonds half made, tried to climb from 13 of them to saddles, and drove the bonds from 10 other starts, and found 13 paths, repeats included. 5 of the lowest paths were then tried in DFT. The record gives one that runs downhill from the gas if there is one, and otherwise the lowest, preferring those without side reactions. Each saddle has a negative curvature in DFT, and was followed down on both sides. A lower path, or another reaction altogether, may exist. Any barrier between the gas and the path's start wasn't searched for in DFT.", "clusters": "A value “on a cluster” is the slab's in HSE06-D3(BJ), plus the named method's less HSE06-D3(BJ)'s on H15Ge9Sb, which is cut from each structure around the reacting atoms, with H on its 12 cut bonds. A gas is its own cluster. Those runs are our DFT code's, all-electron and scalar-relativistic, with the functionals in x2c-TZVPPall with added diffuse functions, and with no counterpoise correction. Whatever the cluster leaves out, such as most of a molecule's binding by dispersion, stays the hybrid's. As a test of the cut, the change from r²SCAN+rVV10 to HSE06-D3(BJ) in the barrier differs by 0.02 eV between cluster and slab, or 2% of that value.", "zero_point_terms": "They are harmonic, from the vibrations of 10 atoms at and around the reacting bonds, with all the others held. Each is for r²SCAN+rVV10's own states, and needn't suit a method whose value is between others.", "warnings": "The optimiser's points go through the program's interface for dynamics, which can warn of a trajectory's energy whenever the search jumps to an unrelated structure. A real change of electronic state at a given structure shows against its single point, and is then listed as a doubt."}, "known_errors": ["This sort of step missed our check against measurements. Against 3 measured activation energies of hydrides' and HCl's sticking on Si(001) and Ge(001), with zero-point terms added and the lowest of our mechanisms for each, r²SCAN+rVV10 was off by 0.33 eV on average (98% of their mean size), and too low in each. On the same structures the error was 0.26 eV (77%) in HSE06-D3(BJ), 0.21 eV (62%) in rev-vdW-DF2, 0.19 eV (57%) in RPBE. An apparent activation energy of sticking is only a rough measure of the saddle's energy from the gas.", "In 94 random steps of this kind, a second search with two to four times the tries found a path more than 0.1 eV lower, or one with no barrier, in 6, where barriers averaged 1.0 eV. Six slower ones hadn't ended, and neither search can find a mechanism that wasn't among its routes.", "On our structures, mostly of non-metals, VASP's single points repeated 133 of r²SCAN+rVV10's barriers to 0.008 eV on average (1% of their mean size), and 159 reaction energies to 0.012 eV (1%). A finer k-mesh moved such values by under 0.01 eV on average (under 1%), and by 0.17 eV at most.", "Energies are electronic ones, extrapolated to no smearing, with no zero-point, thermal or entropy terms and no spin–orbit coupling. They hold for this slab and coverage, and the slab's size wasn't varied for this case."], "reacting_bonds": {"site_and_mechanism": "SbH₂ goes to a surface Ge atom and H to the other", "bonds_to_form": ["Sb159–Ge12", "H160–Ge11"], "bonds_to_break": ["Sb159–H160"]}, "outcome": "One saddle was found on the path.", "values": [{"quantity": "barrier", "definition": "The energy of the saddle less that of the path's start.", "eV": {"r²SCAN+rVV10": 0.72, "HSE06-D3(BJ)": 0.79, "rev-vdW-DF2": 0.76, "RPBE": 0.72, "ωB97M-V on a cluster": 1.1}, "agreement": "The slab's 3 methods with dispersion span 0.07 eV, or 10% of r²SCAN+rVV10's value.", "zero_point_term_to_add_eV": {"r²SCAN+rVV10": -0.08}}, {"quantity": "saddle's energy from the gas", "definition": "The energy of the saddle less that of the reactants apart. It's negative where the saddle lies below the gas's level.", "eV": {"r²SCAN+rVV10": -0.57, "HSE06-D3(BJ)": -0.7, "rev-vdW-DF2": -0.32, "RPBE": 0.22, "ωB97M-V on a cluster": -0.31}, "agreement": "The slab's 3 methods with dispersion agree on the sign, and span 0.38 eV, or 67% of r²SCAN+rVV10's value. RPBE, without dispersion, has the opposite sign to r²SCAN+rVV10.", "zero_point_term_to_add_eV": {"r²SCAN+rVV10": -0.01}}, {"quantity": "reverse barrier", "definition": "The energy of the saddle less that of the path's end.", "eV": {"r²SCAN+rVV10": 1.62, "HSE06-D3(BJ)": 1.62, "rev-vdW-DF2": 1.43, "RPBE": 1.45, "ωB97M-V on a cluster": 1.97}, "agreement": "The slab's 3 methods with dispersion span 0.19 eV, or 12% of r²SCAN+rVV10's value.", "zero_point_term_to_add_eV": {"r²SCAN+rVV10": -0.09}}, {"quantity": "adsorption energy", "definition": "The energy of the path's start less that of the reactants apart. It's negative where the gas binds. In that state Ge12–Sb159 formed already, though none of the step's bonds has parted. Only places near the reacting sites were searched.", "eV": {"r²SCAN+rVV10": -1.29, "HSE06-D3(BJ)": -1.49, "rev-vdW-DF2": -1.08, "RPBE": -0.5, "ωB97M-V on a cluster": -1.41}, "agreement": "The slab's 3 methods with dispersion agree on the sign, and span 0.41 eV, or 32% of r²SCAN+rVV10's value. RPBE, without dispersion, has the same sign as r²SCAN+rVV10.", "zero_point_term_to_add_eV": {"r²SCAN+rVV10": 0.08}}, {"quantity": "reaction energy", "definition": "The energy of the path's end less that of the reactants apart. It's negative where the step releases energy. The product is the minimum in which this path ends, and may not be the lowest.", "eV": {"r²SCAN+rVV10": -2.19, "HSE06-D3(BJ)": -2.32, "rev-vdW-DF2": -1.76, "RPBE": -1.23, "ωB97M-V on a cluster": -2.28}, "agreement": "The slab's 3 methods with dispersion agree on the sign, and span 0.56 eV, or 26% of r²SCAN+rVV10's value. RPBE, without dispersion, has the same sign as r²SCAN+rVV10.", "zero_point_term_to_add_eV": {"r²SCAN+rVV10": 0.08}}], "rate_constants": {"about": "log₁₀ of rates in s⁻¹ over one saddle at one site, by harmonic transition-state theory. Each takes its method's energies, and r²SCAN+rVV10's quantum vibrations of the atoms that the zero-point terms cover, with those under 50 cm⁻¹ raised to that. The spread is that of the methods with dispersion. It isn't the whole error, since tunnelling, other paths, anharmonic motion and the other atoms' entropy are left out. None is given where a barrier is too low for the theory, or from a molecule that the method binds by under 3kT. They haven't been checked against measurements, and aren't rates of growth or etching.", "tables": [{"of": "From the gas over the saddle. It's for a free site and an ideal gas at 1 Torr, and holds while adsorbed molecules mostly desorb again. None is given where they would mostly fill the site.", "rates": [{"celsius": 300, "log10_per_second": {"r²SCAN+rVV10": null, "HSE06-D3(BJ)": null, "rev-vdW-DF2": 4.4, "RPBE": -0.4, "ωB97M-V on a cluster": null}}, {"celsius": 400, "log10_per_second": {"r²SCAN+rVV10": null, "HSE06-D3(BJ)": null, "rev-vdW-DF2": 4.1, "RPBE": 0.0, "ωB97M-V on a cluster": 4.0}}, {"celsius": 500, "log10_per_second": {"r²SCAN+rVV10": null, "HSE06-D3(BJ)": null, "rev-vdW-DF2": 3.8, "RPBE": 0.3, "ωB97M-V on a cluster": 3.7}}]}, {"of": "From the path's start over the saddle. The molecule can desorb instead, so this doesn't rank gases by how readily they react.", "rates": [{"celsius": 300, "log10_per_second": {"r²SCAN+rVV10": 6.9, "HSE06-D3(BJ)": 6.3, "rev-vdW-DF2": 6.6, "RPBE": 7.0, "ωB97M-V on a cluster": 3.6}, "spread_in_decades": 3.3}, {"celsius": 400, "log10_per_second": {"r²SCAN+rVV10": 7.8, "HSE06-D3(BJ)": 7.3, "rev-vdW-DF2": 7.5, "RPBE": 7.8, "ωB97M-V on a cluster": 5.0}, "spread_in_decades": 2.8}, {"celsius": 500, "log10_per_second": {"r²SCAN+rVV10": 8.4, "HSE06-D3(BJ)": 8.0, "rev-vdW-DF2": 8.2, "RPBE": 8.5, "ωB97M-V on a cluster": 6.0}, "spread_in_decades": 2.4}]}, {"of": "Backwards from the path's end over the saddle.", "rates": [{"celsius": 300, "log10_per_second": {"r²SCAN+rVV10": -0.5, "HSE06-D3(BJ)": -0.5, "rev-vdW-DF2": 1.1, "RPBE": 1.0, "ωB97M-V on a cluster": -3.6}, "spread_in_decades": 4.7}, {"celsius": 400, "log10_per_second": {"r²SCAN+rVV10": 1.5, "HSE06-D3(BJ)": 1.6, "rev-vdW-DF2": 2.9, "RPBE": 2.8, "ωB97M-V on a cluster": -1.1}, "spread_in_decades": 4.0}, {"celsius": 500, "log10_per_second": {"r²SCAN+rVV10": 3.0, "HSE06-D3(BJ)": 3.1, "rev-vdW-DF2": 4.3, "RPBE": 4.2, "ωB97M-V on a cluster": 0.8}, "spread_in_decades": 3.5}]}]}, "states": {"about": "All of these are r²SCAN+rVV10's, unless a key names another method. An atom's number is its place in the cell, and a bonded neighbour is any atom within about 1.3 times the sum of the covalent radii, which at a saddle can be a mere contact. Energies count from the surface before the step, with any arriving gas far away. An imaginary wavenumber is from DFT's curvature along a direction that the optimiser's model gave, so its size is a lower limit. Stiff vibrations are the harmonic ones above 1300 cm⁻¹, of the atoms around the reacting bonds alone. Bader's charges are left out where their basins were doubtful, and on a slab with covalent bonds between like atoms, where their signs can mislead. Löwdin's are on another scale, and are too positive by the electrons that their orbitals miss, as their mean shows. A slab's gap and edges are those of the whole thin slab at its k-points, surface states and underside included, so they aren't the material's own. Those points omit Γ, so they can overstate even the slab's gap, and serve only to compare states. Where a molecule has no bound empty level, its LUMO is a state of its box. The dipole is the whole cell's, and is positive where its positive end is on top.", "in_order": [{"state": "the surface before the step", "is": "a minimum", "bonded_neighbours_Å": {"Ge11": "Ge23 2.43, Ge27 2.44, Ge12 2.53", "Ge12": "Ge11 2.53, Ge28 2.53, Ge24 2.53"}, "loewdin_charges_e": {"Ge11": 0.26, "Ge12": 0.01, "mean of all atoms": 0.03}, "gap_eV": {"r²SCAN+rVV10": 1.1, "HSE06-D3(BJ)": 1.51}, "band_edges_from_the_vacuum_eV": {"r²SCAN+rVV10": {"highest_filled": -6.46, "lowest_empty": -5.36}, "HSE06-D3(BJ)": {"highest_filled": -6.7, "lowest_empty": -5.19}}, "dipole_e_Å": -1.9}, {"state": "the arriving gas", "is": "a molecule of SbH₃", "lengths_Å": {"Sb159–H160": 1.71}, "stiff_vibrations_per_cm": [1952, 1958, 1958], "bonded_neighbours_Å": {"Sb159": "H162 1.71, H161 1.71, H160 1.71", "H160": "Sb159 1.71"}, "loewdin_charges_e": {"Sb159": 0.31, "H160": -0.06, "mean of all atoms": 0.04}, "homo_lumo_gap_eV": {"r²SCAN+rVV10": 6.06, "HSE06-D3(BJ)": 6.45}}, {"state": "the path's start", "is": "a minimum", "energy_eV": -1.29, "lengths_Å": {"Sb159–Ge12": 2.7, "H160–Ge11": 4.11, "Sb159–H160": 1.69}, "stiff_vibrations_per_cm": [2034, 2055, 2070], "bonded_neighbours_Å": {"Ge11": "Ge23 2.53, Ge27 2.53, Ge12 2.61", "Ge12": "Ge24 2.46, Ge28 2.47, Ge11 2.61, Sb159 2.70", "Sb159": "H161 1.68, H162 1.68, H160 1.69, Ge12 2.70", "H160": "Sb159 1.69"}, "loewdin_charges_e": {"Ge11": -0.03, "Ge12": 0.0, "Sb159": 0.74, "H160": -0.01, "mean of all atoms": 0.03}, "gap_eV": {"r²SCAN+rVV10": 1.69, "HSE06-D3(BJ)": 2.08}, "dipole_e_Å": -1.39}, {"state": "the saddle", "is": "a saddle", "energy_eV": -0.57, "lengths_Å": {"Sb159–Ge12": 2.64, "H160–Ge11": 2.06, "Sb159–H160": 1.86}, "angles_deg": {"H160–Sb159–Ge12": 79, "Sb159–H160–Ge11": 121}, "imaginary_wavenumber_per_cm": 760, "stiff_vibrations_per_cm": [1939, 2025], "bonded_neighbours_Å": {"Ge11": "Ge23 2.49, Ge27 2.50, Ge12 2.56", "Ge12": "Ge24 2.44, Ge28 2.44, Ge11 2.56, Sb159 2.64", "Sb159": "H162 1.69, H161 1.70, H160 1.86, Ge12 2.64", "H160": "Sb159 1.86"}, "loewdin_charges_e": {"Ge11": -0.06, "Ge12": -0.03, "Sb159": 0.6, "H160": 0.02, "mean of all atoms": 0.03}, "gap_eV": {"r²SCAN+rVV10": 1.62, "HSE06-D3(BJ)": 1.98}, "dipole_e_Å": -1.45}, {"state": "the path's end", "is": "a minimum", "energy_eV": -2.19, "lengths_Å": {"Sb159–Ge12": 2.65, "H160–Ge11": 1.53, "Sb159–H160": 4.06}, "stiff_vibrations_per_cm": [1927, 1956, 2089], "bonded_neighbours_Å": {"Ge11": "H160 1.53, Ge23 2.44, Ge27 2.44, Ge12 2.51", "Ge12": "Ge24 2.46, Ge28 2.46, Ge11 2.51, Sb159 2.65", "Sb159": "H161 1.71, H162 1.72, Ge12 2.65", "H160": "Ge11 1.53"}, "loewdin_charges_e": {"Ge11": 0.12, "Ge12": 0.0, "Sb159": 0.35, "H160": 0.01, "mean of all atoms": 0.03}, "gap_eV": {"r²SCAN+rVV10": 1.75, "HSE06-D3(BJ)": 2.15}, "dipole_e_Å": -1.69}]}, "structures": {"about": "Positions in Å of the reacting groups and the atoms that hold them, with the vacuum along +z. The slab is periodic in its plane, so two bonded atoms may be printed a cell apart. The minima and saddles are r²SCAN+rVV10's.", "the path's start": "Ge11 8.52 7.99 15.85; Ge12 11.06 7.99 15.26; Ge23 8.11 6.18 14.14; Ge24 11.89 6.02 14.04; Ge27 8.12 9.82 14.14; Ge28 11.90 9.97 14.07; Sb159 12.32 7.82 17.64; H160 11.24 7.43 18.88; H161 13.52 6.66 17.85; H162 13.06 9.21 18.26", "the saddle": "Ge11 8.63 7.98 15.67; Ge12 11.15 7.99 15.23; Ge23 8.11 6.11 14.11; Ge24 11.91 6.00 14.04; Ge27 8.10 9.88 14.14; Ge28 11.92 10.00 14.09; Sb159 11.23 7.80 17.87; H160 9.40 7.61 17.54; H161 12.41 6.98 18.78; H162 11.36 9.37 18.48", "the path's end": "Ge11 8.76 7.99 15.38; Ge12 11.26 8.00 15.46; Ge23 8.11 6.03 14.07; Ge24 11.89 6.05 14.09; Ge27 8.11 9.96 14.08; Ge28 11.89 9.95 14.10; Sb159 12.06 8.00 17.99; H160 8.17 7.99 16.79; H161 13.19 9.22 17.63; H162 10.85 9.18 18.27"}, "run_times": ["relaxations with the learned potential PET-MAD and D3(BJ) (158 atoms): 47 s on 8 vCPUs (AMD EPYC).", "r²SCAN+rVV10 relaxation in our DFT code, with the learned potential PET-MAD choosing the steps, 6 runs (158 to 162 atoms): 88 to 235 s each on 16 vCPUs (AMD EPYC).", "r²SCAN+rVV10 single point in our DFT code, with a search for lower electronic states, 9 runs (158 to 162 atoms): 208 to 993 s each on 16 vCPUs (AMD EPYC, Intel Xeon).", "search for the step's paths with the learned potential PET-MAD and D3(BJ) (162 atoms): 2,255 s on 16 vCPUs (AMD EPYC).", "r²SCAN+rVV10 relaxation of a molecule in our DFT code, with the learned potential PET-MAD choosing the steps (4 atoms): 17 s on 8 vCPUs (AMD EPYC).", "r²SCAN+rVV10 single point of a molecule in our DFT code, with a search for lower electronic states (4 atoms): 16 s on 8 vCPUs (AMD EPYC).", "r²SCAN+rVV10 search for saddles and their ends in our DFT code, with the learned potential PET-MAD choosing the steps (162 atoms): 2,752 s on 16 vCPUs (AMD EPYC).", "rev-vdW-DF2 single point of a molecule in our DFT code, with a search for lower electronic states (4 atoms): 13 s on 8 vCPUs (AMD EPYC).", "RPBE single point of a molecule in our DFT code, with a search for lower electronic states (4 atoms): 8 s on 8 vCPUs (AMD EPYC).", "HSE06-D3(BJ) single point of a molecule in our DFT code, with a search for lower electronic states (4 atoms): 15 s on 8 vCPUs (AMD EPYC).", "rev-vdW-DF2 single point in our DFT code, with a search for lower electronic states (158 atoms): 137 s on 16 vCPUs (AMD EPYC).", "RPBE single point in our DFT code, with a search for lower electronic states (158 atoms): 154 s on 16 vCPUs (AMD EPYC).", "HSE06-D3(BJ) single point in our DFT code, with a search for lower electronic states (158 atoms): 36 s on one H200.", "rev-vdW-DF2 single points on 3 structures in our DFT code, with a search for lower electronic states (162 atoms): 741 s on 16 vCPUs (Intel Xeon).", "RPBE single points on 3 structures in our DFT code, with a search for lower electronic states (162 atoms): 479 s on 16 vCPUs (AMD EPYC).", "HSE06-D3(BJ) single points on 3 structures in our DFT code, with a search for lower electronic states (162 atoms): 114 s on one H100.", "r²SCAN+rVV10 force constants by finite differences in our DFT code, 4 runs (158 to 162 atoms): 738 to 4,505 s each on 16 vCPUs (AMD EPYC, Intel Xeon).", "r²SCAN+rVV10 force constants by finite differences in our DFT code (4 atoms): 52 s on 8 vCPUs (AMD EPYC).", "single points of a molecule or a capped cluster in HSE06-D3(BJ), ωB97M-V, r²SCAN+rVV10, in a triple-zeta basis, in our DFT code, 2 runs (4 to 21 atoms): 6 to 55 s each on 8 vCPUs (AMD EPYC).", "single points of a molecule or a capped cluster in HSE06-D3(BJ), ωB97M-V, r²SCAN+rVV10, in a triple-zeta basis, in our DFT code, 3 runs (25 atoms): 28 to 78 s each on 16 vCPUs (AMD EPYC, Intel Xeon)."]}